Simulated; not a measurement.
{"formula": "Ba3Fe2PtO9", "space_group": "P6_3mc", "property": "infrared spectrum", "method": {"name": "PBEsol+U (U = 3.5 eV on Fe), from the harmonic vibrations at Γ and the Born charges", "program": "dft", "known_error": "In our tests of r²SCAN on 200 measured infrared and Raman lines of 41 crystals, half of the frequencies were within 1.6% and nine in ten within 7%, soft ones worst, but no intensity was compared with a measurement; none of those tests was on a magnet or was in PBEsol+U."}, "notes": ["By symmetry, the optical modes are 15E2, seen in Raman spectra alone; 11A1 + 14E1, seen in both Raman and infrared spectra; and 3A2 + 12B1 + 3B2, seen in neither.", "Only a few kinds of bond are examined in naming a mode's motion, so it may also stretch others.", "The lines are at their harmonic, transverse frequencies. Stability away from Γ wasn't calculated. Intensities are areas, averaged over directions and for a mole of the formula as it's written. A relative one has the largest as 100, and is null where symmetry forbids the line. Brackets give the direction of the field that is absorbed. Only the main shares of the kinetic energy are given.", "The remaining notes are on the crystal's structure and ground state.", "The ground state's band edges weren't searched for again with spin–orbit coupling, so its gap with that may be too wide. The ground state's two gaps alone don't show whether spin–orbit coupling has inverted the bands.", "In our tests on oxides, the gap in r²SCAN with a U missed measured ones by 0.5 eV on average, and was about as often too wide as too narrow.", "r²SCAN+U can choose the wrong magnetic order, or give one to a crystal that really has none."], "caution": "Some of these results are doubtful; see the notes after them.", "structure": {"cell": {"a": 5.699, "c": 14.095}, "sites": [["Ba", "2a", 0, 0, 0], ["Ba", "2b", "1/3", "2/3", 0.1617], ["Ba", "2b", "1/3", "2/3", 0.8377], ["Fe", "2a", 0, 0, 0.2518], ["Fe", "2b", "1/3", "2/3", 0.5978], ["Pt", "2b", "1/3", "2/3", 0.4081], ["O", "6c", 0.1655, 0.8345, 0.3262], ["O", "6c", 0.1719, 0.8281, 0.6647], ["O", "6c", 0.483, 0.517, 0.5021]], "relaxed_in": "r²SCAN+U (U = 2.5 eV on Fe)", "starting_structure": "a guess, made by putting other elements into another crystal's structure, and relaxing or resizing it with learned potentials"}, "values": {"infrared_active_lines": 25, "strongest_line_cm-1": 510, "its_intensity_km_per_mol": 3054, "total_intensity_km_per_mol": 15245, "highest_polar_longitudinal_frequency_cm-1": 693, "lines": [{"frequency_cm-1": 55, "symmetry": "E2", "relative_intensity": null, "raman_active": true, "kinetic_energy": "Ba 49%, Pt 24%, O 17%"}, {"frequency_cm-1": 66, "symmetry": "E2", "relative_intensity": null, "raman_active": true, "kinetic_energy": "Ba 67%, O 16%"}, {"frequency_cm-1": 82, "symmetry": "E1 (⊥ c)", "relative_intensity": 0, "raman_active": true, "kinetic_energy": "O 49%, Ba 35%"}, {"frequency_cm-1": 88, "symmetry": "B1", "relative_intensity": null, "raman_active": false, "kinetic_energy": "Ba 97%"}, {"frequency_cm-1": 93, "symmetry": "A1 (∥ c)", "relative_intensity": 0, "raman_active": true, "kinetic_energy": "Ba 95%"}, {"frequency_cm-1": 94, "symmetry": "B1", "relative_intensity": null, "raman_active": false, "kinetic_energy": "Ba 98%"}, {"frequency_cm-1": 99, "symmetry": "A1 (∥ c)", "relative_intensity": 4, "raman_active": true, "kinetic_energy": "Ba 91%"}, {"frequency_cm-1": 104, "symmetry": "B1", "relative_intensity": null, "raman_active": false, "kinetic_energy": "Ba 95%"}, {"frequency_cm-1": 107, "symmetry": "E1 (⊥ c)", "relative_intensity": 0, "raman_active": true, "kinetic_energy": "Ba 93%"}, {"frequency_cm-1": 109, "symmetry": "A1 (∥ c)", "relative_intensity": 8, "raman_active": true, "kinetic_energy": "Ba 60%, Pt 20%"}, {"frequency_cm-1": 112, "symmetry": "A2", "relative_intensity": null, "raman_active": false, "kinetic_energy": "O 100%"}, {"frequency_cm-1": 115, "symmetry": "E2", "relative_intensity": null, "raman_active": true, "kinetic_energy": "Ba 93%"}, {"frequency_cm-1": 120, "symmetry": "E1 (⊥ c)", "relative_intensity": 5, "raman_active": true, "kinetic_energy": "Ba 70%, O 17%"}, {"frequency_cm-1": 125, "symmetry": "E2", "relative_intensity": null, "raman_active": true, "kinetic_energy": "Ba 52%, Pt 30%, O 15%"}, {"frequency_cm-1": 131, "symmetry": "E1 (⊥ c)", "relative_intensity": 12, "raman_active": true, "kinetic_energy": "Ba 44%, O 31%, Pt 17%"}, {"frequency_cm-1": 138, "symmetry": "B1", "relative_intensity": null, "raman_active": false, "kinetic_energy": "Pt 65%, O 17%"}, {"frequency_cm-1": 140, "symmetry": "B2", "relative_intensity": null, "raman_active": false, "kinetic_energy": "O 100%"}, {"frequency_cm-1": 145, "symmetry": "E2", "relative_intensity": null, "raman_active": true, "kinetic_energy": "O 80%"}, {"frequency_cm-1": 154, "symmetry": "E2", "relative_intensity": null, "raman_active": true, "kinetic_energy": "O 54%, Ba 27%"}, {"frequency_cm-1": 180, "symmetry": "E1 (⊥ c)", "relative_intensity": 40, "raman_active": true, "kinetic_energy": "O 79%"}, {"frequency_cm-1": 197, "symmetry": "B1", "relative_intensity": null, "raman_active": false, "kinetic_energy": "Fe 72%, O 27%"}, {"frequency_cm-1": 205, "symmetry": "B2", "relative_intensity": null, "raman_active": false, "kinetic_energy": "O 100%"}, {"frequency_cm-1": 223, "symmetry": "E2", "relative_intensity": null, "raman_active": true, "kinetic_energy": "Fe 77%, O 17%", "motion": "stretches Fe–O"}, {"frequency_cm-1": 223, "symmetry": "E1 (⊥ c)", "relative_intensity": 64, "raman_active": true, "kinetic_energy": "Fe 82%", "motion": "stretches Fe–O"}, {"frequency_cm-1": 235, "symmetry": "A2", "relative_intensity": null, "raman_active": false, "kinetic_energy": "O 100%"}, {"frequency_cm-1": 236, "symmetry": "A1 (∥ c)", "relative_intensity": 38, "raman_active": true, "kinetic_energy": "Fe 82%"}, {"frequency_cm-1": 257, "symmetry": "E2", "relative_intensity": null, "raman_active": true, "kinetic_energy": "O 97%"}, {"frequency_cm-1": 261, "symmetry": "E1 (⊥ c)", "relative_intensity": 5, "raman_active": true, "kinetic_energy": "O 88%"}, {"frequency_cm-1": 269, "symmetry": "A2", "relative_intensity": null, "raman_active": false, "kinetic_energy": "O 100%"}, {"frequency_cm-1": 274, "symmetry": "A1 (∥ c)", "relative_intensity": 8, "raman_active": true, "kinetic_energy": "O 44%, Pt 33%, Fe 23%"}, {"frequency_cm-1": 276, "symmetry": "E1 (⊥ c)", "relative_intensity": 0, "raman_active": true, "kinetic_energy": "O 78%, Fe 17%"}, {"frequency_cm-1": 282, "symmetry": "B2", "relative_intensity": null, "raman_active": false, "kinetic_energy": "O 100%"}, {"frequency_cm-1": 293, "symmetry": "A1 (∥ c)", "relative_intensity": 18, "raman_active": true, "kinetic_energy": "O 82%, Fe 16%"}, {"frequency_cm-1": 295, "symmetry": "E2", "relative_intensity": null, "raman_active": true, "kinetic_energy": "O 70%, Fe 18%"}, {"frequency_cm-1": 305, "symmetry": "B1", "relative_intensity": null, "raman_active": false, "kinetic_energy": "Fe 63%, O 24%"}, {"frequency_cm-1": 317, "symmetry": "B1", "relative_intensity": null, "raman_active": false, "kinetic_energy": "O 86%"}, {"frequency_cm-1": 321, "symmetry": "E2", "relative_intensity": null, "raman_active": true, "kinetic_energy": "O 83%, Fe 17%", "motion": "stretches Fe–O"}, {"frequency_cm-1": 339, "symmetry": "E1 (⊥ c)", "relative_intensity": 5, "raman_active": true, "kinetic_energy": "O 91%", "motion": "stretches Fe–O"}, {"frequency_cm-1": 350, "symmetry": "E2", "relative_intensity": null, "raman_active": true, "kinetic_energy": "O 96%"}, {"frequency_cm-1": 351, "symmetry": "E1 (⊥ c)", "relative_intensity": 1, "raman_active": true, "kinetic_energy": "O 89%"}, {"frequency_cm-1": 368, "symmetry": "A1 (∥ c)", "relative_intensity": 4, "raman_active": true, "kinetic_energy": "O 67%, Fe 33%", "motion": "stretches Fe–O"}, {"frequency_cm-1": 378, "symmetry": "B1", "relative_intensity": null, "raman_active": false, "kinetic_energy": "O 76%, Fe 24%"}, {"frequency_cm-1": 391, "symmetry": "B1", "relative_intensity": null, "raman_active": false, "kinetic_energy": "O 94%", "motion": "stretches Fe–O"}, {"frequency_cm-1": 396, "symmetry": "E2", "relative_intensity": null, "raman_active": true, "kinetic_energy": "O 86%"}, {"frequency_cm-1": 397, "symmetry": "E1 (⊥ c)", "relative_intensity": 6, "raman_active": true, "kinetic_energy": "O 84%"}, {"frequency_cm-1": 405, "symmetry": "A1 (∥ c)", "relative_intensity": 0, "raman_active": true, "kinetic_energy": "O 94%"}, {"frequency_cm-1": 467, "symmetry": "E1 (⊥ c)", "relative_intensity": 23, "raman_active": true, "kinetic_energy": "O 79%, Fe 21%", "motion": "stretches Fe–O"}, {"frequency_cm-1": 477, "symmetry": "E2", "relative_intensity": null, "raman_active": true, "kinetic_energy": "O 74%, Fe 26%", "motion": "stretches Fe–O"}, {"frequency_cm-1": 510, "symmetry": "A1 (∥ c)", "relative_intensity": 100, "raman_active": true, "kinetic_energy": "O 84%", "motion": "stretches Fe–O"}, {"frequency_cm-1": 554, "symmetry": "E2", "relative_intensity": null, "raman_active": true, "kinetic_energy": "O 91%"}, {"frequency_cm-1": 555, "symmetry": "E1 (⊥ c)", "relative_intensity": 75, "raman_active": true, "kinetic_energy": "O 88%"}, {"frequency_cm-1": 567, "symmetry": "B1", "relative_intensity": null, "raman_active": false, "kinetic_energy": "O 83%, Fe 17%", "motion": "stretches Fe–O"}, {"frequency_cm-1": 610, "symmetry": "B1", "relative_intensity": null, "raman_active": false, "kinetic_energy": "O 93%"}, {"frequency_cm-1": 611, "symmetry": "A1 (∥ c)", "relative_intensity": 0, "raman_active": true, "kinetic_energy": "O 94%"}, {"frequency_cm-1": 617, "symmetry": "E2", "relative_intensity": null, "raman_active": true, "kinetic_energy": "O 98%", "motion": "stretches Fe–O"}, {"frequency_cm-1": 619, "symmetry": "E1 (⊥ c)", "relative_intensity": 55, "raman_active": true, "kinetic_energy": "O 97%", "motion": "stretches Fe–O"}, {"frequency_cm-1": 677, "symmetry": "A1 (∥ c)", "relative_intensity": 27, "raman_active": true, "kinetic_energy": "O 96%", "motion": "stretches Fe–O"}, {"frequency_cm-1": 694, "symmetry": "B1", "relative_intensity": null, "raman_active": false, "kinetic_energy": "O 96%", "motion": "stretches Fe–O"}]}, "ground_state": {"method": "r²SCAN+U", "program": "dft", "energy_above_hull_meV_per_atom": 0, "magnetic_order": "antiferromagnetic"}, "notes_on_the_results": {"notes": ["For one entry of the Born tensor of the site Pt, PBEsol+U, on its own structure, gives 1.96 e and HSE06 gives 4.04 e. So large a difference is rare in our runs, and either calculation's Born charges may be far off, as may any figure that rests on them.", "In r²SCAN+U the gap is under 0.3 eV, so the crystal was relaxed again in PBEsol+U, with a U of 3.5 eV on Fe. These results are for that crystal, and the structure that is given is the one from which it began. The new cell is 2.2% smaller, and its gap on the k-mesh is 0.37 eV.", "The Born charges, as means over directions and each element's atoms, are 2.93 for Ba, 4.88 for Fe, 1.97 for Pt and −2.28 for O. A line's dipole needn't follow from the mean Born charges, since their principal values run from 2.03 to 3.30 for Ba, from 3.17 to 6.04 for Fe and from −4.84 to −1.02 for O.", "Spin–orbit coupling may invert the bands, and these values, which leave it out, could then be far off."]}, "run_times": {"this_property": ["PBEsol+U single point, 6 runs (30 atoms, 32 k-points, spin-polarised): 30 s to 2.2 min each on 4 vCPUs (Intel Xeon), summing to 10 min.", "PBEsol+U single point, 2 runs (30 atoms, spin-polarised): 46 s (147 k-points) and 58 s (192 k-points) on 16 vCPUs (Intel Xeon).", "PBEsol+U search for the lowest filling of the orbitals (30 atoms, 9 k-points, spin-polarised, light settings): 49 s on 4 vCPUs (Intel Xeon).", "PBEsol+U relaxation (30 atoms, 50 k-points, spin-polarised, 8 steps): 40 s on 16 vCPUs (Intel Xeon).", "PBEsol+U single point with band energies, 2 runs (30 atoms, 147 k-points, spin-polarised): 51 s (bands at 7 k-points) and 57 s (bands at 59 k-points) on 16 vCPUs (Intel Xeon).", "PBEsol+U DFPT Γ-point phonons, permittivity and Born charges with their ground state (30 atoms, 147 k-points, further k-points of its own for the field's response, spin-polarised): 23 min on 16 vCPUs (Intel Xeon).", "Together these used 7.9 vCPU-hours."]}}